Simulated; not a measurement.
{"formula": "Y2TeO6", "space_group": "P2_1/c", "property": "relaxed structure and formation energy", "method": {"name": "r²SCAN", "program": "dft", "known_error": "On oxides and halides in our tests, it missed measured formation enthalpies by 0.07 eV per atom and volumes by 1% on average. Its competing phases and elements may have used any of our builds. Put on one zero, their energies agreed within 0.13 meV per atom in nine of ten, but about one magnetic run in fifty ended in another state."}, "notes": ["A learned potential took the relaxation's first steps, and DFT finished it. No distortion of lower symmetry was looked for, except any that an order of spins or orbitals brings, so the crystal may be unstable against one.", "The values with spin–orbit coupling rest on a further run, with no atom moved. All the others leave it out.", "The hull is built from a list of measured and predicted phases of these elements, in the same method. Most of those were relaxed by a learned potential and then loosely by DFT, which in a few left the potential's cell as it was.", "In our tests the cohesive energies of 22 transition metals missed by 0.4 eV per atom on average, and a compound carries its elements' errors in proportion.", "A label such as O1 counts that element's sites, in the structure's order.", "The formation energy is relative to hcp Y (ferromagnetic in r²SCAN, unlike the real metal; the moments lower that metal by about 40 meV per Y atom), trigonal Te and O₂ molecules.", "The gap in r²SCAN is typically 20 to 30% too narrow, by our tests."], "values": {"formation_energy_eV_per_atom": -2.722, "energy_above_hull_meV_per_atom": 67, "cohesive_energy_eV_per_atom": 5.78, "band_gap_eV": 4.32, "gap_is_direct": false, "least_direct_gap_eV": 4.34, "density_g_per_cm3": 5.32, "volume_Å3_per_atom": 13.93, "magnetic_order": "none", "formation_energy_with_spin_orbit_eV_per_atom": -2.714, "band_gap_with_spin_orbit_eV": 4.33, "least_direct_gap_with_spin_orbit_eV": 4.34, "dimensions_of_bonding": 3, "is_polar": false, "nearest_neighbours_Å": {"Te–O": 1.9, "Y–O": 2.22}, "neighbours": {"Y": "7 O at 2.22 to 2.62 Å [1 more O at 3.43 Å]", "Te": "6 O (2 at 1.90, 2 at 1.92 and 2 at 1.94 Å) [TeO₆ octahedron, angles 86 to 94°]", "O1": "1 Te at 1.90 Å and 2 Y at 2.26 and 2.27 Å", "O2": "1 Te at 1.94 Å and 2 Y at 2.22 and 2.34 Å", "O3": "1 Te at 1.92 Å and 3 Y (1 at 2.36, 1 at 2.53 and 1 at 2.62 Å)"}, "shortest_distances_of_other_pairs_Å": {"Y–Y": 3.65}, "lowest_mixture_of_other_formulas": [{"formula": "Y6TeO12", "space_group": "R-3", "share_of_atoms": 0.704, "formation_energy_eV_per_atom": -3.401, "structure_is_from": "the Materials Project"}, {"formula": "TeO3", "space_group": "R-3c", "share_of_atoms": 0.296, "formation_energy_eV_per_atom": -0.932, "structure_is_from": "the Materials Project"}], "energy_above_that_mixture_meV_per_atom": -52}, "measured": ["Measured on Y2TeO6 (P212121): volume 13.08 Å³/atom (293 K, diffraction)."], "structure": {"cell": {"a": 5.454, "b": 5.719, "c": 9.255, "beta": 119.73}, "sites": [["Y", "4e", 0.3061, 0.0703, 0.7651], ["Te", "2a", 0, 0, 0], ["O", "4e", 0.0414, 0.1002, 0.2071], ["O", "4e", 0.2566, 0.7402, 0.1083], ["O", "4e", 0.3293, 0.1784, 0.0471]], "relaxed_in": "r²SCAN", "before_relaxation": {"source": "a calculated one from the Alexandria database", "space_group": "P2_1/c", "cell": {"a": 5.529, "b": 5.741, "c": 9.487, "beta": 119.66}, "sites": [["Y", "4e", 0.3069, 0.0665, 0.7672], ["Te", "2a", 0, 0, 0], ["O", "4e", 0.0312, 0.1099, 0.2006], ["O", "4e", 0.2629, 0.7438, 0.115], ["O", "4e", 0.3266, 0.182, 0.0461]]}}, "notes_on_the_results": {"notes": ["Through its 7 O, Y shares edges with 3 Y and 3 Te, and corners with 4 Y and 1 Te. Through its 6 O, Te shares edges with 6 Y, and corners with 2 Y.", "The crystal lies 67 meV per atom above another structure of this formula, a measured one (COD 2213598) in space group P2_12_12_1. That structure has a formation energy of −2.789 eV per atom and 13.2 Å³ per atom, and is listed with 36 atoms in its primitive cell. On its own mesh of k-points, that structure's gap is 4.1 eV in r²SCAN.", "No moments survive from a start with parallel spins.", "The band gap is indirect, from a point near k = (0.26, 0, −0.32) to Γ. The least direct gap lies at Γ. Here k is in the reciprocal axes of the conventional cell."]}, "run_times": {"relaxation_and_ground_state": ["The learned potential PET-MAD, first guess at the structure, which DFT may not use (18 atoms): 13 s on 4 vCPUs (AMD EPYC).", "r²SCAN single point, 2 runs (18 atoms): 5 s (24 k-points) and 12 s (36 k-points, spin-polarised) on 4 vCPUs (AMD EPYC).", "r²SCAN single point (18 atoms, 168 k-points): 9 s on 16 vCPUs (AMD EPYC).", "r²SCAN relaxation (18 atoms, 36 k-points, 5 steps): 7 s on 16 vCPUs (AMD EPYC).", "r²SCAN single point with band energies (18 atoms, 36 k-points, bands at 128 k-points): 10 s on 16 vCPUs (AMD EPYC).", "r²SCAN single point with band energies (18 atoms, 36 k-points, bands at 21 k-points): 9 s on 4 vCPUs (AMD EPYC).", "r²SCAN+SOC single point with band energies (18 atoms, 24 k-points, bands at 15 k-points): 12 s on 16 vCPUs (AMD EPYC).", "Together these used 13 vCPU-minutes."]}}